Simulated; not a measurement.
{"step": "SiH3CH3* → SiH2CH3* + H*", "covered_by": "CH3*, 8 in the cell, or 6.5 a nm²", "face": "tetragonal MoSi₂(112)", "about": "Part of a network of reactions for the thermal atomic layer deposition of MoSi2 on itself. The slab was cut from the crystal at rev-vdW-DF2's lattice (a = 3.215, c = 7.867 Å), and is 8.3 Å thick, with its lowest 57% of atoms held and Si outermost. In rev-vdW-DF2 it had the lowest surface energy of 19 endings of 9 low-index faces that aren't polar, each in its smallest cell, at chemical potentials midway between those of the film's equilibria with its two neighbouring solids. In rev-vdW-DF2's tests of this slab with Cl, CO and an adatom, a finer k-mesh than the energies' moved an energy of adsorption by up to 0.02 eV (1.8%), a wider cell (where the site was the same) by 0.03 eV (2.3%), and more held layers by 0.09 eV (7.4%), where the percentages are of those energies' mean size. Its outer atoms shift off their symmetric places, in patterns that lie within 0.02 eV a cell of one another. The film is taken to be this form of the crystal, though it may grow in another, or be amorphous.", "method": "Plane-wave PAW DFT in our DFT code. rev-vdW-DF2 made the structures and vibrations, from starts that learned potentials proposed, and r²SCAN+rVV10, optB88-vdW and RPBE are single points on those structures. optB88-vdW is close kin to rev-vdW-DF2, so their agreement shows little. RPBE has no dispersion, so it binds large fragments too weakly, to the slab and to each other. A star marks what is adsorbed. Energies are electronic, with no zero-point energy unless they say so. PET-MAD ran with D3 dispersion. The slab is Mo24Si60, with its lowest 48 atoms held, in a cell of 1.24 nm² by 27.5 Å, with a dipole correction. Its k-mesh is 2×2 shifted for structures and 3×3 for energies, which are extrapolated from a Gaussian smearing of 0.2 eV. Each energy had a search for lower electronic states. rev-vdW-DF2's also tested for a magnet, and the other methods have spin only where it found one. In a bond or a structure the slab's atoms are marked (s) and the layer's (l), and z is from the slab's highest atom under the layer alone. Atoms count as bonded within 1.22 times the sum of their covalent radii plus 0.1 Å, and hollows of different stacking aren't told apart. Wavenumbers are with the slab held still, so by the reduced mass the stretch of a bond to one of its atoms is too low, by up to about half where that atom is much the lighter. The layer is held still too, so the stretch of a heavy atom's bond to one of its light atoms can be several times too low. The layer's copies are spectators, and whatever the equation names is added to them. Every structure has that same count, which stay whole on the slab but are arranged anew, and its energy is taken against the layer alone, as its own search arranged it, which needn't be the lowest way. What is added can squeeze the spectators into the rest of a small cell, which can cost more than on a wide face at this coverage. Only a metal atom that is added, bare or in a complex, may bond to spectators, and not if one of its ligands is their like. Any other bond to one counts as another species, and so as another step. Whether such a layer would form, or last at a process's temperature, isn't tested here. Each reactant and product is at its lowest found, in a cell of its own with the whole layer. But SiH3CH3* was sought by landing the free molecule, so a lower form may lie behind a barrier. A path may pass through such a form, and the values still count from the given one.", "the_layer_alone_in_rev-vdW-DF2": {"copies_by_their_bonds": {"C to 1 Si": 7, "C to 1 Mo and 1 Si; H to 1 Mo": 1}, "it_rebuilds_the_face": "It moves atoms of the slab by up to about 1.2 Å."}, "search": "The learned potential PET-MAD began 18 scans and 40 guesses with the bonds half made, tried tops in 80 further arrangements of the spectators, and refined the lowest. Another search began from a low pose of SiH3CH3* that DFT had relaxed. DFT tried only the lowest few paths, and a lower one may exist. Moves between sites, of the spectators too, are taken to be faster than the step.", "known_errors": ["Against 15 barriers of small molecules on Ru, Rh, Ir and NiAl, derived from measurements (three are those of functionals that match molecular beams, one of them RPBE), the mean absolute error was 0.41 eV (46% of the mean size) in rev-vdW-DF2, 0.50 (55%) in r²SCAN+rVV10, 0.35 (39%) in optB88-vdW and 0.16 (18%) in RPBE. On average rev-vdW-DF2 put the 7 from the gas 0.56 eV (77%) too low, the 5 splittings on the surface 0.29 eV (31%) too low and the 3 recombinations 0.28 eV (22%) too high. In rev-vdW-DF2, 29 differences between them of over 0.2 eV (0.87 on average) were 58% off, and 86% had the right sign. So rev-vdW-DF2 missed our pass mark (0.2 eV and 25%, with differences under 50% off and 85% right in sign). RPBE met it. Trends between faces are barely tested. No measured case had a halogen, a precursor or a large ligand, or was on Mo or a silicide.", "That check is of clean faces. Among spectators only two values were checked, water's binding among O on Ru and CO's barrier to burning among O on Rh (with 0.44 of a layer, against the measured 0.5), and the mean absolute error was 0.18 eV (20% of the mean size) in rev-vdW-DF2, 0.33 (37%) in r²SCAN+rVV10, 0.18 (21%) in optB88-vdW and 0.27 (30%) in RPBE. These are too few for a pass.", "A lower arrangement may exist. A fragment that is no step's reactant has seldom had such a start.", "Of 161 random states and tops on covered faces, a search twice as long from another seed found one lower by over 0.1 eV for 29 (18%), by 1.12 eV at most, and only a higher one for 25. It found one for 1 of the 2 that had none.", "In 14 random cases with no spin in the narrower cells, VASP's r²SCAN+rVV10 gave the saddles' heights over their two ends within 0.008 eV of this program's on average (1.0% of their mean size), and 0.04 eV at worst."], "outcome": "On the lowest proposed path DFT found no saddle, and its start relaxed straight to the products. The top is no stationary point: DFT relaxed it with its reacting coordinates held where PET-MAD's path was highest, and with springs on any other bond within the adsorbate that was about to part.", "top_above_the_reactants_eV": {"covered": {"optB88-vdW": 0.75, "RPBE": 1.57}, "clean": {"rev-vdW-DF2": 0.37, "r²SCAN+rVV10": 0.36, "optB88-vdW": 0.45, "RPBE": 0.51}}, "top_above_the_free_molecule_eV": {"covered": {"r²SCAN+rVV10": 0.47, "optB88-vdW": 0.42, "RPBE": 1.71, "signs": "agree"}, "clean": {"rev-vdW-DF2": 0.05, "r²SCAN+rVV10": 0.05, "optB88-vdW": 0.07, "RPBE": 0.65}}, "top_above_the_products_eV": {"covered": {"r²SCAN+rVV10": 1.26, "optB88-vdW": 0.99, "RPBE": 0.98}, "clean": {"rev-vdW-DF2": 1.44, "r²SCAN+rVV10": 1.6, "optB88-vdW": 1.51, "RPBE": 1.6}}, "reaction_energy_eV": {"covered": {"rev-vdW-DF2": -0.41, "r²SCAN+rVV10": -0.55, "optB88-vdW": -0.23, "RPBE": 0.6, "range": "1.15 eV, 257% of their mean size (0.32 eV without RPBE)", "signs": "differ, but only by RPBE's"}, "clean": {"rev-vdW-DF2": -1.07, "r²SCAN+rVV10": -1.24, "optB88-vdW": -1.06}}, "rates": {"about": "By transition-state theory, at kT/h over the highest in free energy of the top and the two sides, with no tunnelling, diffusion or count of equivalent paths. Where two fragments meet, a constant is per site, and is to be multiplied by both coverages. The adsorbate's atoms vibrate harmonically on a rigid slab, with imaginary modes and those under 50 cm⁻¹ raised to that, which understates the entropy of what is loosely bound. They leave out the layer's own vibrations and the entropy of its arrangements.", "°C": [200, 300, 400], "forward": {"rev-vdW-DF2_zero_point_change_to_the_top_eV": 0.0, "rev-vdW-DF2_prefactor_over_the_top_at_300_°C_per_s": "4.5e+10", "log10_rate_constant_per_s": {"rev-vdW-DF2": [3.3, 4.5, 5.4], "r²SCAN+rVV10": [3.2, 4.5, 5.3], "optB88-vdW": [2.6, 4.0, 5.0], "RPBE": [-6.1, -3.2, -1.2], "range": [9.4, 7.7, 6.6], "range_without_RPBE": [0.7, 0.5, 0.4]}}, "backward": {"rev-vdW-DF2_zero_point_change_to_the_top_eV": 0.02, "rev-vdW-DF2_prefactor_over_the_top_at_300_°C_per_s": "2.2e+13", "log10_rate_constant_per_s": {"rev-vdW-DF2": [1.4, 3.5, 5.0], "r²SCAN+rVV10": [-0.3, 2.1, 3.8], "optB88-vdW": [2.6, 4.5, 5.8], "RPBE": [2.7, 4.6, 5.9], "range": [3.0, 2.5, 2.1], "range_without_RPBE": [2.9, 2.4, 2.0]}}, "from_the_gas": {"about": "Of an ideal gas that is trapped at every collision, and then either leaves or takes this step, on 15 sites a nm². It assumes a free way to where the path begins, which may be a ready hole in the layer, so the real chance may be orders of magnitude lower.", "collisions_per_site_and_s_at_10_Pa": [12000.0, 11000.0, 10000.0], "log10_chance_per_collision_if_the_way_in_is_free": {"rev-vdW-DF2": [-9.4, -8.4, -7.6], "r²SCAN+rVV10": [-9.5, -8.4, -7.7], "optB88-vdW": [-9.0, -8.1, -7.4], "RPBE": [-22.7, -19.4, -17.0], "range": [13.7, 11.3, 9.6], "range_without_RPBE": [0.5, 0.3, 0.3]}}}, "in_rev-vdW-DF2": {"apart": {"SiH3CH3*": "it lies clear of the slab", "SiH2CH3*": "Si to 1 Mo and 3 Si; H to 1 Si", "H*": "H to 1 Mo"}, "along_the_path": {"top": {"eV_against_the_top_on_the_structures_mesh": 0.0, "parting_Si5–H7_Å": 1.58, "bonded": "Si to 1 Mo; H to 1 Mo"}, "after": {"eV_against_the_top_on_the_structures_mesh": -0.23, "parting_Si5–H7_Å": 2.72, "bonded": "Si to 1 Mo; H to 1 Mo and 1 Si"}}, "at_the_top": {"bonds_to_the_slab_Å": {"Si5–Mo(s)": [2.86], "H7–Mo(s)": [1.83]}, "own_bonds_Å": {"C1–Si5": 1.9, "Si5–H6": 1.49, "Si5–H7": 1.58, "Si5–H8": 1.5}, "bader_charge_e": -0.12, "bader_charges_e": {"C1": -0.67, "H2": 0.0, "H3": 0.01, "H4": 0.01, "Si5": 2.48, "H6": -0.66, "H7": -0.64, "H8": -0.66}, "work_function_eV": {"the_layer_alone": 4.03, "with_it": 3.98}, "wavenumbers_cm-1": "54 71 91 148 188 222 334 465 636 649 685 837 849 876 1226 1255 1404 1408 1745 2123 2134 2937 3013 3026", "to_the_nearest_spectators_Å": ["H2–H(l) 2.03", "H8–H(l) 2.18", "H2–H(l) 2.45"], "structure_Å": "C1 0.00 0.00 2.77; H2 -0.72 -0.83 2.72; H3 1.01 -0.43 2.85; H4 -0.20 0.56 3.70; Si5 -0.17 1.22 1.32; H6 0.47 2.47 1.83; H7 0.67 0.27 0.37; H8 -1.63 1.47 1.17; Mo(s) 0.60 0.75 -1.39; H(l) -0.70 -1.94 1.02; H(l) -3.46 2.23 2.09; H(l) -3.09 -1.08 2.11"}}, "notes": ["The two faces' tops are bound in unlike ways, so their difference includes a change of path.", "In RPBE the reactant lies above the free molecule at this structure, so barriers and rates from that state mean little there."], "doubts": ["Some of these results are doubtful; see the notes after them."], "notes_on_the_results": {"doubts": ["SiH3CH3*, with the layer, moves an atom of the slab by about 1.46 Å, so it doesn't simply lie on the face as that was cut.", "SiH2CH3*, with the layer, moves an atom of the slab by about 1.19 Å, so it doesn't simply lie on the face as that was cut.", "H*, with the layer, moves an atom of the slab by about 1.35 Å, so it doesn't simply lie on the face as that was cut.", "In rev-vdW-DF2 2 of 5 starts of H* didn't stay as they were. The lowest of those moved an atom of the surface by 1.9 Å, 0.02 eV below the given state, which may be short-lived.", "The top, with the layer, moves an atom of the slab by about 1.57 Å, so it doesn't simply lie on the face as that was cut.", "Another path has a saddle in rev-vdW-DF2, at +0.74 eV from this top."]}, "run_times": ["a search for a fragment's layers with the learned potential PET-MAD (156 atoms): 6,639 s on 16 vCPUs (AMD EPYC).", "anneals by molecular dynamics, and relaxations with a learned potential, and not DFT (116 atoms): 93 s on one shared H100.", "relaxations with a learned potential, and not DFT (116 atoms): 1 s on one shared H100.", "rev-vdW-DF2 relaxation of a slab in our DFT code, 5 runs (116 atoms): 100 to 281 s each on 16 vCPUs (AMD EPYC).", "rev-vdW-DF2 single point on a slab in our DFT code, with a search for lower electronic states, 4 runs (116 to 124 atoms): 44 to 550 s each on 16 vCPUs (AMD EPYC, Intel Xeon).", "a search for a fragment's poses with the learned potential PET-MAD (92 atoms): 334 s on 16 vCPUs (AMD EPYC).", "a search for a step's saddles with the learned potential PET-MAD, 3 runs (92 to 124 atoms): 2,032 to 3,671 s each on 16 vCPUs (AMD EPYC, Intel Xeon).", "a search for a fragment's poses among spectators with the learned potential PET-MAD (124 atoms): 1,409 s on 16 vCPUs (Intel Xeon).", "rev-vdW-DF2 search for a saddle and its ends in our DFT code, with the learned potential PET-MAD choosing the steps, 2 runs (124 atoms): 843 to 1,865 s each on 16 vCPUs (AMD EPYC, Intel Xeon).", "r²SCAN+rVV10 single point on a slab in our DFT code, with a search for lower electronic states, 2 runs (116 to 124 atoms): 129 to 346 s each on 16 vCPUs (AMD EPYC, Intel Xeon).", "optB88-vdW single point on a slab in our DFT code, with a search for lower electronic states, 2 runs (116 to 124 atoms): 40 to 60 s each on 16 vCPUs (AMD EPYC).", "RPBE single point on a slab in our DFT code, with a search for lower electronic states, 2 runs (116 to 124 atoms): 42 to 132 s each on 16 vCPUs (AMD EPYC, Intel Xeon).", "rev-vdW-DF2 force constants of an adsorbate by finite differences in our DFT code, 2 runs (124 atoms): 269 to 1,475 s each on 16 vCPUs (AMD EPYC, Intel Xeon)."]}